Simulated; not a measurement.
{"formula": "ZrRhZn", "space_group": "Cmcm", "property": "surface energy and work function", "of": {"face": "(0 0 1)", "termination": "half a plane of Zn, with ZrRh at 1.30 Å beneath it as cut"}, "method": {"name": "r²SCAN on a slab", "program": "dft", "known_error": "In our r²SCAN tests, work functions were 0.2 eV too low on average and up to 0.7 (37 faces of 16 crystals), and five elements' mean surface energies within 21% of measurement; compounds' are untested."}, "notes": ["The surface stress is rough: in our test on one face of a metal, it went from 0.8 to 1.9 N/m with the mesh and the thickness.", "The cut leaves half of one plane on each side, and a face that ends in a whole plane can have very different values.", "The slab is bare and stoichiometric. A learned potential (PET-OMat) chose its cut and starting positions, from which r²SCAN relaxed it. A reconstruction may have been missed, and no other thickness was tried."], "structure": {"cell": {"a": 4.224, "b": 9.14, "c": 5.219}, "sites": [["Zr", "4c", 0, 0.2897, 0.25], ["Rh", "4c", 0, 0.5992, 0.25], ["Zn", "4a", 0, 0, 0]], "relaxed_in": "r²SCAN", "starting_structure": "a calculated one, made by putting other elements into a structure from the Materials Project or the Crystallography Open Database and relaxing it with the learned potential PET-OMat", "slab": {"atoms": 36, "thickness_A": 15.7, "surface_cell": {"a": 4.22, "b": 9.14, "gamma": 90.0}}}, "values": {"surface_energy_J_per_m2": 1.78, "work_function_eV": 4.11, "tensile_surface_stress_averaged_over_directions_N_per_m": 1.6, "outer_atoms_move_out_from_slab_middle_A": {"Zn": -0.15}}, "ground_state": {"method": "r²SCAN", "program": "dft", "energy_above_hull_meV_per_atom": 0, "magnetic_order": "none"}, "notes_on_the_results": {"notes": ["The cut breaks 15.5 Zr–Zn (2.95 to 3.14 Å), 10.4 Rh–Zn (2.64 Å), 10.4 Zr–Rh (2.80 Å), 10.4 Zr–Zr (3.43 Å) and 5.2 Zn–Zn (2.61 Å) bonds per nm², for the two new faces together.", "Another cut of this face gives 1.78 J/m², as the mean of its two sides."]}, "run_times": {"this_property": ["The learned potential PET-OMat, first guess at the structure, which DFT may not use (6 atoms): 10 s on 4 vCPUs (AMD EPYC).", "The learned potential PET-OMat, screening and relaxations of candidate slabs, 3 runs (at most 112 atoms): from 24 s (1 face) to 4.5 min (13 faces) on 16 vCPUs, summing to 5.4 min.", "r²SCAN relaxation in a fixed cell (30 atoms, 35 k-points, cell with vacuum, 5 steps): 70 s on 4 vCPUs (AMD EPYC 9R45).", "r²SCAN relaxation in a fixed cell, 4 runs (cell with vacuum): from 28 s (18 atoms, 63 k-points, 4 steps) to 65 s (18 atoms, 81 k-points, 6 steps) on 16 vCPUs, summing to 3.0 min.", "r²SCAN single point, 3 runs: from 38 s (6 atoms, 2,079 k-points) to 2.4 min (30 atoms, 77 k-points, cell with vacuum) on 4 vCPUs (Intel Xeon), summing to 4.4 min.", "r²SCAN single point, 7 runs: from 8 s (6 atoms, 13×13×13 k-mesh) to 49 s (36 atoms, 78 k-points, cell with vacuum) on 16 vCPUs (AMD EPYC), summing to 3.5 min.", "Together these used 3.6 vCPU-hours.", "These runs were for 5 cuts of its faces together."]}}